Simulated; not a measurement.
{"formula": "Ti2SbS6", "space_group": "C2/m", "property": "Bader charges", "method": {"name": "r²SCAN+rVV10, with Bader's analysis of the density", "program": "our DFT code", "known_error": "In our tests on over 100 crystals, our DFT code's and VASP's mean charges of an element differed by 0.01 e in the median, and by about 0.3 e at most, in perchlorates, where our DFT code's match a calculation with all the electrons."}, "notes": ["Sites are numbered by element in the order of the structure's list, and are given only where an element's atoms differ by 0.05 e or more.", "A Bader charge is not an oxidation state: in a salt it's usually smaller, and in an alloy it also counts how the atoms share the space.", "Our own script averages the atoms' charges, and gives any maximum of the density on a bond between two like atoms of a non-metal or metalloid to those atoms.", "Electrons between the atoms, as in an electride, count as an atom's unless the density has a maximum there.", "The values leave out spin–orbit coupling."], "structure": {"cell": {"a": 15.763, "b": 3.486, "c": 7.182, "beta": 104.7}, "sites": [["Ti", "4i", 0.3262, 0, 0.6534], ["Sb", "2a", 0, 0, 0], ["S", "4i", 0.1677, 0, 0.1034], ["S", "4i", 0.1707, 0, 0.5824], ["S", "4i", 0.49, 0, 0.7353]], "relaxed_in": "r²SCAN+rVV10", "starting_structure": "a calculated one from the Alexandria database"}, "values": {"mean_charges_e": {"Ti": 1.85, "Sb": 1.59, "S": -0.88}, "charges_of_unlike_sites_e": {"S1": -0.88, "S2": -0.96, "S3": -0.8}, "mean_basin_volumes_Å3": {"Ti": 8.9, "Sb": 15.6, "S": 26.3}}, "ground_state": {"method": "r²SCAN+rVV10", "program": "our DFT code", "energy_above_hull_meV_per_atom": 46, "magnetic_order": "none"}, "run_times": {"this_property": ["Our DFT code, r²SCAN+rVV10 single point with Bader charges (9 atoms, 525 k-points): 12 s on 16 vCPUs (AMD EPYC)."]}}